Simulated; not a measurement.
{"formula": "C10H8F3NO3S", "space_group": "P2_1", "property": "spin–orbit splittings at the band edges", "method": {"name": "r²SCAN with spin–orbit coupling", "program": "dft", "known_error": "In our tests on 11 semiconductors with no atom heavier than tellurium, r²SCAN's split-off energies were typically 5% under the measured ones (in Carrier and Wei, arXiv:cond-mat/0403409), while its gaps are usually too narrow, and its spin splittings have had only one test against measurement (Sakano et al., arXiv:1205.3005)."}, "notes": ["The bands, and so the gap, were made self-consistent with spin–orbit coupling, with no atom moved.", "Coordinates of k are in the reciprocal axes of the conventional cell.", "The remaining notes are on the crystal's structure and ground state.", "In a crystal of molecules, the gap in r²SCAN+rVV10 was typically 35 to 45% narrower than by G₀W₀ in our tests."], "structure": {"cell": {"a": 7.708, "b": 7.844, "c": 8.692, "beta": 98.23}, "sites": [["C", "2a", 0.0015, 0, 0.1502], ["C", "2a", 0.0839, 0.4086, 0.6126], ["C", "2a", 0.1366, 0.6181, 0.7937], ["C", "2a", 0.1498, 0.0945, 0.093], ["C", "2a", 0.1817, 0.0694, 0.9407], ["C", "2a", 0.2518, 0.2115, 0.187], ["C", "2a", 0.3109, 0.1622, 0.8814], ["C", "2a", 0.3622, 0.7923, 0.4209], ["C", "2a", 0.382, 0.303, 0.1281], ["C", "2a", 0.4114, 0.2801, 0.9753], ["H", "2a", 0.0601, 0.4147, 0.9411], ["H", "2a", 0.0771, 0.7369, 0.7475], ["H", "2a", 0.1033, 0.9772, 0.8683], ["H", "2a", 0.2297, 0.2315, 0.3061], ["H", "2a", 0.248, 0.6409, 0.8828], ["H", "2a", 0.3325, 0.143, 0.7619], ["H", "2a", 0.4597, 0.3949, 0.2012], ["H", "2a", 0.5124, 0.3528, 0.9303], ["O", "2a", 0.0959, 0.3189, 0.5015], ["O", "2a", 0.1982, 0.5304, 0.6652], ["O", "2a", 0.2115, 0.6872, 0.1453], ["N", "2a", 0.0491, 0.9014, 0.2956], ["S", "2a", 0.1569, 0.7091, 0.2992], ["F", "2a", 0.3242, 0.8634, 0.5513], ["F", "2a", 0.4414, 0.9051, 0.3415], ["F", "2a", 0.4698, 0.6606, 0.4566]], "relaxed_in": "r²SCAN+rVV10", "starting_structure": "a measured one from the Crystallography Open Database"}, "values": {"r²SCAN_gap_without_the_coupling_eV": 4.4, "r²SCAN_gap_with_the_coupling_eV": 4.4, "valence_top_at": "zone-boundary point k = (0.5, 0, 0)", "conduction_bottom_at": "near k = (0, 0.46, 0.5)", "valence_spin_splitting_meV": 0, "valence_spin_splitting_coefficient_α_eV_Å": "under 0.05", "conduction_spin_splitting_meV": 4, "conduction_spin_splitting_coefficient_α_eV_Å": 0.06}, "ground_state": {"method": "r²SCAN+rVV10", "program": "dft", "energy_above_hull_meV_per_atom": 323, "magnetic_order": "none"}, "notes_on_the_results": {"notes": ["Without the coupling, neither edge is a threefold level that lies clear of the other bands, so no split-off energy is given.", "Spins at the valence edge: the band's two branches lie within 1 meV of each other. Near the zone-boundary point k = (0.5, 0, 0) they have no splitting that is linear in k, or one with a coefficient under 0.05 eV Å. The fit gives about 0.005, which is too small to be resolved here.", "Spins at the conduction edge: the band's two branches lie 3.8 meV apart. The edge lies 0.033 Å⁻¹ from the zone-boundary point k = (0, 0.5, 0.5), where time reversal makes them meet, and under 1 meV lower than the band there. Near that point they part by 2αk, with a linear coefficient α of 0.06 eV Å along [0 1 0] and next to nothing across it. The spins keep mostly to one axis, along [0 1 0]. Their component along it makes up 100% of their squared length, with each direction of k weighted by its splitting squared. Rashba's pattern makes up 0% of the spins' squared length, with the same weights.", "The remaining notes are on the crystal's structure and ground state.", "Its volume ends 7% smaller than in the measured structure from which it began. The calculation leaves out thermal and zero-point expansion."]}, "run_times": {"this_property": ["r²SCAN single point, 2 runs (52 atoms): 8 s (3×3×3 k-mesh) and 20 s (80 k-points) on 16 vCPUs.", "r²SCAN single point with band energies, 3 runs (52 atoms, 3×3×3 k-mesh): from 19 s (bands at 24 k-points) to 34 s (bands at 74 k-points) on 16 vCPUs (AMD EPYC), summing to 77 s.", "r²SCAN+SOC single point with band energies (52 atoms, 3×3×3 k-mesh, with a search for the band edges over many further k-points): 2.4 min on 16 vCPUs (AMD EPYC).", "Together these used 66 vCPU-minutes."]}}